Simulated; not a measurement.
{"formula": "Rb2Li2PaTe4", "space_group": "C2/m", "property": "orbital make-up of the electronic states", "method": {"name": "r²SCAN+rVV10, with Löwdin's projections of the states", "program": "our DFT code", "known_error": "In our tests on 61 crystals, our DFT code and VASP agreed within 0.05 eV on a centre and 1 point on a share nine times in ten, but another choice of orbitals often changes a share by 10 to 60% of itself, and typically moves a centre by 0.1 eV, or by 0.3 for an early metal's d and 0.7 for a metal's p."}, "notes": ["Our DFT code projects the states on free atoms' orbitals, made orthogonal by Löwdin's method, and our own script averages over energy, so counts and shares are approximate.", "A shell's centre is the mean energy of the middle 80% of its filled states, over all its element's atoms, and its marks are the means around their 10% and 90% points. Its count includes its share of the bonds, so a formally empty shell has one too.", "Energies are from the valence-band top, and states are counted down to −12 eV, or −17 for Rb 4p, Pa 6d, Te 5s and Te 5p. A shell may have gaps between its marks, so its centre is a mean and needn't be a level. Weight in a distant band can pull a mark far out, and the centre too.", "In reality the 5f states of Pa are much changed by spin–orbit coupling and by correlation, which are left out, so their figures are only a rough guide.", "The shares of the highest filled and the lowest empty state are means over any states that are degenerate with them. Those within 0.3 eV can differ, since a flatter band nearby can outweigh that state.", "The rest of the states lies in shells that aren't named, such as most elements' outer s, or in no orbital, as between the atoms. Most metals' empty p shells aren't projected on, so their neighbours' counts and shares take in part of that weight.", "The d shell of Pa is wide enough to take in part of the neighbours' states, so its weight in the filled states can be too high.", "These states are calculated without spin–orbit coupling, which would split Rb 4p and Te 5p.", "The remaining notes are on the crystal's structure and ground state.", "Few compounds of Pa have been made, so a missing competing phase is likelier than usual.", "A partly filled 5f shell has several states in r²SCAN, and a calculation can end in one that is up to 0.1 eV per atom above the lowest, with another gap and another ranking of the magnetic orders.", "With moments on an open 5f shell, the gap in r²SCAN+rVV10 was typically one to two thirds of HSE06's in our tests, both without spin–orbit coupling, which may narrow them.", "With spin–orbit coupling a gap in r²SCAN+rVV10 is usually too narrow, so it needn't be nearer the real one than the gap without.", "r²SCAN+rVV10 can choose the wrong magnetic order, or give one to a crystal that really has none."], "caution": "The crystal's structure or ground state is in some doubt; see the notes after the results.", "structure": {"cell": {"a": 16.629, "b": 4.58, "c": 8.457, "beta": 109.86}, "sites": [["Rb", "4i", 0.1374, 0, 0.565], ["Li", "4i", 0.3184, 0, 0.0121], ["Pa", "2a", 0, 0, 0], ["Te", "4i", 0.1959, 0, 0.1765], ["Te", "4i", 0.4846, 0, 0.2386]], "relaxed_in": "r²SCAN+rVV10", "starting_structure": "a calculated one from the Alexandria database"}, "values": {"filled_shells": {"Rb 4p": {"electrons_per_atom": 6.0, "centre_eV": -11.8, "lower_mark_eV": -12.0, "upper_mark_eV": -11.5}, "Pa 6d": {"electrons_per_atom": 2.5, "centre_eV": null, "lower_mark_eV": null, "upper_mark_eV": -1.9}, "Pa 5f": {"electrons_per_atom": 1.8, "centre_eV": -0.69, "lower_mark_eV": -2.2, "upper_mark_eV": 0.0}, "Te 5s": {"electrons_per_atom": 1.7, "centre_eV": -10.6, "lower_mark_eV": -11.2, "upper_mark_eV": -10.0}, "Te 5p": {"electrons_per_atom": 4.8, "centre_eV": -2.2, "lower_mark_eV": -3.3, "upper_mark_eV": -1.3}}, "shares_within_0.3_eV_of_the_valence_band_top_percent": {"Pa 5f": 99}, "shares_within_0.3_eV_of_the_conduction_band_bottom_percent": {"Pa 5f": 80, "Pa 6d": 8, "Te 5p": 7, "Te 5s": 1, "the rest": 4}, "shares_of_the_highest_filled_state_percent": {"Pa 5f": 99, "Te 5p": 1}, "shares_of_the_lowest_empty_state_percent": {"Pa 5f": 79, "Pa 6d": 14, "Te 5p": 3, "Te 5s": 1, "the rest": 3}}, "ground_state": {"method": "r²SCAN+rVV10", "program": "our DFT code", "energy_above_hull_meV_per_atom": 0, "magnetic_order": "antiferromagnetic"}, "notes_on_the_results": {"notes": ["Part of Pa 6d lies far down, among the s bands, which pull its lower mark down to −10.7 eV, and can pull its centre too, which comes out at −3.60 eV, so neither is given as a value.", "The highest energy at which Rb 4p holds most of the states is −11.69 eV, and the next band begins 0.35 eV above that.", "The remaining notes are on the crystal's structure and ground state.", "The ground state's moments on protactinium are the spins alone, without the orbital moments that spin–orbit coupling brings. The real moments on protactinium, and their order, may be quite different, or they may vanish."]}, "run_times": {"this_property": ["Our DFT code, r²SCAN+rVV10 single point with density of states (18 atoms, 4×4×4 k-mesh, 392-point k-mesh for the density of states, spin-polarised): 10 min on 16 vCPUs (Intel Xeon)."]}}